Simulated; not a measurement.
{"formula": "Mg8B5N10I", "space_group": "Imma", "property": "point defect", "of": {"defect": "Ho on Mg's site", "site": ["Mg", "8i", 0.2039, 0.25, 0.0252]}, "method": {"name": "HSE06 supercell at one k-point, with the atoms held where r²SCAN left them after a search in PBEsol, and corrected for its size, with the 4f electrons of Ho held in the core, as many as Ho³⁺ has", "program": "VASP 6.6.1, with our DFT code for the band gap and the permittivities, and pydefect 0.10.1 for the correction", "known_error": "This sort of defect wasn't checked systematically, but donors' levels deeper than 0.1 eV were 0.3 eV from measured ones on average, and anion vacancies' 0.5 eV; any level at which the 4f shell of Ho gains or loses an electron is missing, and so is any charge that needs one."}, "notes": ["VASP then ran HSE06 on three of the defect's structures and on the perfect cell, with the atoms held. Those are the states that were stable in r²SCAN or might become so, and the hybrid hasn't tested any other charge. The valence-band top is the perfect cell's highest level, moved by r²SCAN's step from its k-point to the true top, and the gap of 3.9 eV is HSE06's by our DFT code. These values leave out spin–orbit coupling, which hardly changes the ground state's gap.", "The 4f electrons of Ho are held in the core, so any band edge, level or trapping that they would bring is left out.", "Only the nearest neighbours are listed, so longer bonds may be left out.", "The remaining notes are on the crystal's structure and ground state.", "The gap in r²SCAN is typically 20 to 30% too narrow, by our tests."], "caution": "Some of these results are doubtful; see the notes after them.", "values": {"host_band_gap_eV": 3.93, "stable_charges": [1, 0], "further_charges_may_be_stable": true, "transition_levels": [{"charges": "+1/0", "above_valence_band_eV": null, "below_conduction_band_eV": null}]}, "structure": {"cell": {"a": 9.347, "b": 13.526, "c": 11.18}, "sites": [["Mg", "8f", 0.2487, 0, 0], ["Mg", "8g", 0.25, 0.0657, 0.25], ["Mg", "8g", 0.25, 0.6452, 0.25], ["Mg", "8i", 0.2039, 0.25, 0.0252], ["B", "4e", 0, 0.25, 0.8463], ["B", "8h", 0, 0.0443, 0.6481], ["B", "8h", 0, 0.1138, 0.0994], ["N", "8i", 0.1425, 0.25, 0.8492], ["N", "16j", 0.1424, 0.0432, 0.65], ["N", "16j", 0.1431, 0.1152, 0.0972], ["I", "4e", 0, 0.25, 0.4031]], "relaxed_in": "r²SCAN", "starting_structure": "a measured one from the Crystallography Open Database"}, "ground_state": {"method": "r²SCAN", "program": "our DFT code", "energy_above_hull_meV_per_atom": 13, "magnetic_order": "none"}, "notes_on_the_results": {"notes": ["Charges from +1 to −1 were calculated, in a supercell of 96 atoms whose images lie 9.9 Å apart. There, at one mean-value k-point, away from Γ, VASP relaxed 13 defect structures with PBEsol, and then, with r²SCAN, the best at each charge that the defect held. A relaxation stops, often at its first step in the second functional, once it is predicted to gain under 4 meV more in the first or 8 meV in the second, and that gain is counted. One that runs out of steps may have up to 50 meV left. The size correction (after Kumagai and Oba) uses a static permittivity of 5.2 to 7.2 by axis. Of three sites it is on the one that is lowest at a charge of +1, by 0.06 and 0.43 eV in PBEsol. Its other charges were started only there, and on another site its levels may differ. Of the four sites that Mg has, only three were calculated.", "As the Fermi level rises through the gap, the defect's charge goes from +1 to 0. (+1/0) isn't settled: at a charge of 0, the study in r²SCAN, with self-interaction taken out, traps its electron, and the hybrid binds it less than that study does, and by under 0.6 eV if at all, on a structure from that study. It isn't known whether the defect can turn negative.", "Counting from the valence-band top, the study from r²SCAN's energies, in the same gap, has (+1/0) at 3.08 eV. That study's energy at a charge of 0 isn't plain r²SCAN's, whose self-interaction tends to spread a carrier. The trapped electron's energy is taken from its orbital, as calculated in the same structure without that carrier. Not all of that study's levels are settled.", "At a charge of +1, it has 3 N at 2.18 to 2.22 Å and 1 I at 2.90 Å, where Mg had 3 N at 2.06 Å and 1 I at 2.88 Å, and lies 0.4 Å off the site.", "With self-interaction taken out, the study in r²SCAN traps an electron 0.85 eV from the conduction-band bottom, at a charge of 0. Methods can differ by half an eV or more on such a carrier, even on one structure.", "These further numbers aren't settled. A state at a charge of 0 isn't counted, since a carrier is bound less than in r²SCAN with its self-interaction taken out. If it is counted, then by HSE06's own states, at +1 and 0, (+1/0) lies 0.37 eV below the conduction-band bottom.", "No starting structure put a second electron into the first one's distortion, so a state with two may lie lower than any here, which would deepen its level or add one.", "HSE06 often makes so wide a gap too narrow, by a few tenths of an eV or, in the widest, by over 2 eV, so levels may lie further from one edge or both than is given, and one just inside the true gap may be missed."]}, "run_times": {"this_property": ["Our DFT code, HSE06 single point (48 atoms, 2×2×2 k-mesh): 2.1 min on 16 vCPUs (Intel Xeon).", "Our DFT code, r²SCAN single point with band energies (48 atoms, 3×3×3 k-mesh, bands at 4 k-points): 8 s on 16 vCPUs (AMD EPYC).", "Our DFT code, r²SCAN DFPT Γ-point phonons, permittivity and Born charges with their ground state (48 atoms, 16 k-points, further k-points of its own for the field's response): 1.8 min on 16 vCPUs (AMD EPYC).", "pydefect, finite-size charge corrections, 19 runs: 2 to 4 s each on 4 vCPUs (AMD EPYC), summing to 62 s.", "Its runs, timed or not, include those on the perfect crystal, and the semilocal search for the defect's structures."]}}